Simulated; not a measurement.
{"formula": "Cu2ZnSnSe4", "space_group": "I-42m", "property": "cell", "units": {"volume": "Å³ per atom", "a": "Å", "c": "Å"}, "notes": ["A calculated cell leaves out zero-point and thermal expansion, unless its method names them.", "The starting structure is a calculated one from the Materials Project, with 8 atoms in the primitive cell.", "A method without structure_from relaxed the crystal itself. Its time sums all of its runs on this crystal, with any search of magnetic orders. A method with structure_from starts from that ground state, whose runs its time leaves out, and so does one with relaxed_again_from, which then relaxes the crystal by its own method. Runs on elements and free atoms, which many crystals share, are mostly left out too. Machines differ, so like runs' times can differ severalfold. K-points are counted before symmetry."], "calculated": {"the local density approximation": [{"method": "LDA", "program": "our DFT code", "values": {"volume": 21.91, "a": 5.597, "c": 11.189}, "vCPU_hours": 0.24, "longest_run": "Our DFT code, LDA single point (8 atoms, 200 k-points, spin-polarised, light settings): 40 s on 4 vCPUs (AMD EPYC)"}], "GGAs": [{"method": "AM05", "program": "VASP 6.6.1", "values": {"volume": 22.84, "a": 5.676, "c": 11.346}}, {"method": "BLYP", "program": "our DFT code", "values": {"volume": 25.58, "a": 5.895, "c": 11.777}, "vCPU_hours": 0.21, "longest_run": "Our DFT code, BLYP relaxation (8 atoms, 200 k-points, 5 steps): 32 s on 4 vCPUs (AMD EPYC)"}, {"method": "PBE", "program": "VASP 6.6.1", "values": {"volume": 23.92, "a": 5.761, "c": 11.532}}, {"method": "PBE", "program": "our DFT code", "values": {"volume": 23.92, "a": 5.764, "c": 11.52}, "vCPU_hours": 0.28, "longest_run": "Our DFT code, PBE relaxation (8 atoms, 200 k-points, 5 steps): 72 s on 4 vCPUs (AMD EPYC)"}, {"method": "PBEsol", "program": "our DFT code", "values": {"volume": 22.64, "a": 5.661, "c": 11.305}, "vCPU_hours": 0.27, "longest_run": "Our DFT code, PBEsol single point with band energies (8 atoms, 245 k-points, bands at 114 k-points): 48 s on 4 vCPUs (AMD EPYC)"}, {"method": "PBEsol", "program": "VASP 6.6.1", "values": {"volume": 22.68, "a": 5.662, "c": 11.318}}, {"method": "revPBE", "program": "our DFT code", "values": {"volume": 24.6, "a": 5.817, "c": 11.631}, "vCPU_hours": 0.32, "longest_run": "Our DFT code, revPBE single point (8 atoms, 200 k-points, spin-polarised, light settings): 47 s on 4 vCPUs (Intel Xeon)"}, {"method": "RPBE", "program": "our DFT code", "values": {"volume": 24.87, "a": 5.838, "c": 11.675}, "vCPU_hours": 0.26, "longest_run": "Our DFT code, RPBE single point (8 atoms, 144 k-points, spin-polarised, light settings): 46 s on 4 vCPUs (AMD EPYC)"}], "GGAs with dispersion forces": [{"method": "BEEF-vdW", "program": "VASP 6.6.1", "values": {"volume": 24.61, "a": 5.812, "c": 11.658}}, {"method": "optB86b-vdW", "program": "VASP 6.6.1", "values": {"volume": 23.4, "a": 5.719, "c": 11.449}}, {"method": "optB88-vdW", "program": "VASP 6.6.1", "values": {"volume": 23.89, "a": 5.758, "c": 11.529}}, {"method": "PBE+D3", "program": "our DFT code", "values": {"volume": 22.91, "a": 5.68, "c": 11.36}, "vCPU_hours": 0.23, "longest_run": "Our DFT code, PBE+D3 relaxation (8 atoms, 200 k-points, 5 steps): 26 s on 4 vCPUs (AMD EPYC)"}, {"method": "rev-vdW-DF2", "program": "VASP 6.6.1", "values": {"volume": 23.5, "a": 5.727, "c": 11.465}}, {"method": "revPBE+D3", "program": "our DFT code", "values": {"volume": 22.54, "a": 5.645, "c": 11.315}, "vCPU_hours": 0.28, "longest_run": "Our DFT code, revPBE+D3 single point with band energies (8 atoms, 245 k-points, bands at 114 k-points): 50 s on 4 vCPUs (AMD EPYC)"}, {"method": "rVV10", "program": "VASP 6.6.1", "values": {"volume": 24.4, "a": 5.8, "c": 11.605}}, {"method": "vdW-DF-cx", "program": "VASP 6.6.1", "values": {"volume": 23.01, "a": 5.687, "c": 11.384}}, {"method": "vdW-DF2", "program": "VASP 6.6.1", "values": {"volume": 26.41, "a": 5.956, "c": 11.913}}, {"method": "vdW-DF3-opt2", "program": "VASP 6.6.1", "values": {"volume": 23.37, "a": 5.717, "c": 11.442}}], "meta-GGAs": [{"method": "LAK", "program": "VASP 6.6.1", "values": {"volume": 24.4, "a": 5.788, "c": 11.657}}, {"method": "MS2", "program": "VASP 6.6.1", "values": {"volume": 22.99, "a": 5.684, "c": 11.384}}, {"method": "OFR2", "program": "VASP 6.6.1", "values": {"volume": 22.62, "a": 5.654, "c": 11.321}}, {"method": "r²SCAN", "program": "our DFT code", "values": {"volume": 23.1, "a": 5.69, "c": 11.417}, "vCPU_hours": 0.31, "longest_run": "Our DFT code, r²SCAN single point with band energies (8 atoms, 245 k-points, bands at 105 k-points): 42 s on 4 vCPUs (AMD EPYC)"}, {"method": "r²SCAN", "program": "VASP 6.6.1", "values": {"volume": 23.09, "a": 5.69, "c": 11.411}}, {"method": "r²SCAN", "program": "ABINIT 10.8.3", "values": {"volume": 23.13, "a": 5.692, "c": 11.422}}, {"method": "r²SCAN+D3", "program": "our DFT code", "values": {"volume": 22.7, "a": 5.656, "c": 11.353}, "vCPU_hours": 0.34, "longest_run": "Our DFT code, r²SCAN+D3 relaxation (8 atoms, 200 k-points, 5 steps): 46 s on 4 vCPUs (AMD EPYC)"}, {"method": "r²SCAN+D4", "program": "our DFT code", "values": {"volume": 22.82, "a": 5.666, "c": 11.372}, "vCPU_hours": 0.34, "longest_run": "Our DFT code, r²SCAN+D4 relaxation (8 atoms, 200 k-points, 5 steps): 46 s on 4 vCPUs (AMD EPYC)"}, {"method": "r²SCAN+rVV10", "program": "our DFT code", "values": {"volume": 22.77, "a": 5.662, "c": 11.362}, "vCPU_hours": 0.54, "longest_run": "Our DFT code, r²SCAN+rVV10 single point (8 atoms, 200 k-points, spin-polarised, light settings): 67 s on 4 vCPUs (Intel Xeon)"}, {"method": "SCAN", "program": "VASP 6.6.1", "values": {"volume": 22.94, "a": 5.678, "c": 11.384}}], "hybrid functionals": [{"method": "B3LYP", "program": "our DFT code", "values": {"volume": 24.71, "a": 5.81, "c": 11.712}, "vCPU_hours": 2.4, "longest_run": "Our DFT code, B3LYP single point with band energies (8 atoms, 75 k-points, bands at 2 k-points): 1.7 min on 16 vCPUs (Intel Xeon)"}, {"method": "HSE06", "program": "our DFT code", "values": {"volume": 23.45, "a": 5.714, "c": 11.49}, "vCPU_hours": 2.8, "longest_run": "Our DFT code, HSE06 relaxation (8 atoms, 75 k-points, 4 steps): 2.6 min on 16 vCPUs (AMD EPYC)"}, {"method": "HSE06+D3", "program": "our DFT code", "values": {"volume": 22.36, "a": 5.623, "c": 11.315}, "vCPU_hours": 3.1, "longest_run": "Our DFT code, HSE06+D3 relaxation (8 atoms, 75 k-points, 5 steps): 2.3 min on 16 vCPUs (AMD EPYC)"}, {"method": "HSEsol", "program": "our DFT code", "values": {"volume": 22.59, "a": 5.644, "c": 11.346}, "vCPU_hours": 3.3, "longest_run": "Our DFT code, HSEsol relaxation (8 atoms, 75 k-points, 5 steps): 2.9 min on 16 vCPUs (Intel Xeon)"}, {"method": "PBE0", "program": "our DFT code", "values": {"volume": 23.38, "a": 5.703, "c": 11.504}, "vCPU_hours": 2.0, "longest_run": "Our DFT code, PBE0 single point (8 atoms, 75 k-points, spin-polarised): 77 s on 16 vCPUs (AMD EPYC)"}, {"method": "r²SCAN0", "program": "our DFT code", "values": {"volume": 23.01, "a": 5.669, "c": 11.457}, "vCPU_hours": 1.9, "longest_run": "Our DFT code, r²SCAN0 single point (8 atoms, 75 k-points, spin-polarised): 88 s on 16 vCPUs (AMD EPYC)"}, {"method": "r²SCANh", "program": "our DFT code", "values": {"volume": 23.03, "a": 5.678, "c": 11.429}, "vCPU_hours": 2.0, "longest_run": "Our DFT code, r²SCANh relaxation (8 atoms, 75 k-points, 4 steps): 84 s on 16 vCPUs (Intel Xeon)"}]}, "without_a_value": [{"methods": ["revTPSS in VASP"], "why": "Our set-up doesn't run it."}, {"methods": ["r²SCAN-L in VASP"], "why": "Our set-up doesn't run it."}], "notes_on_the_results": {"notes": ["This is the stannite ordering. Neutron studies find the kesterite ordering, with Cu and Zn partly mixed."]}}